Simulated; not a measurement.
{"formula": "NH4CH2NS2", "space_group": "Pca2_1", "property": "Bader charges", "method": {"name": "r²SCAN+rVV10, with Bader's analysis of the density", "program": "our DFT code", "known_error": "In our tests on over 100 crystals, our DFT code's and VASP's mean charges of an element differed by 0.01 e in the median, and by about 0.3 e at most, in perchlorates, where our DFT code's match a calculation with all the electrons."}, "notes": ["Sites are numbered by element in the order of the structure's list, and are given only where an element's atoms differ by 0.05 e or more.", "A Bader charge is not an oxidation state: in a salt it's usually smaller, and in an alloy it also counts how the atoms share the space.", "Our own script averages the atoms' charges, and gives any maximum of the density on a bond between two like atoms of a non-metal or metalloid to those atoms.", "The remaining notes are on the crystal's structure and ground state.", "In a crystal of molecules, the gap in r²SCAN+rVV10 was typically 35 to 45% narrower than by G₀W₀ in our tests."], "structure": {"cell": {"a": 8.109, "b": 5.518, "c": 10.568}, "sites": [["C", "4a", 0.0868, 0.1336, 0], ["H", "4a", 0.1527, 0.5225, 0.3849], ["H", "4a", 0.1634, 0.5153, 0.2253], ["H", "4a", 0.1883, 0.38, 0.8121], ["H", "4a", 0.2063, 0.0583, 0.1661], ["H", "4a", 0.2011, 0.6863, 0.8122], ["H", "4a", 0.2443, 0.8557, 0.0445], ["N", "4a", 0.1858, 0.0071, 0.0754], ["N", "4a", 0.232, 0.5261, 0.3076], ["S", "4a", 0.0032, 0.3998, 0.0554], ["S", "4a", 0.0493, 0.0307, 0.8494]], "relaxed_in": "r²SCAN+rVV10", "starting_structure": "a calculated one from the Materials Project"}, "values": {"mean_charges_e": {"C": 0.2, "H": 0.47, "N": -1.23, "S": -0.27}, "charges_of_unlike_sites_e": {"N1": -1.27, "N2": -1.19}, "mean_basin_volumes_Å3": {"C": 8.7, "H": 3.0, "N": 15.8, "S": 30.0}}, "ground_state": {"method": "r²SCAN+rVV10", "program": "our DFT code", "energy_above_hull_meV_per_atom": 28, "magnetic_order": "none"}, "run_times": {"this_property": ["Our DFT code, r²SCAN+rVV10 single point with Bader charges (44 atoms, 90 k-points): 24 s on 16 vCPUs (Intel Xeon)."]}}